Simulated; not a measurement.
{"film": "amorphous Ga–Zn oxide (Ga:Zn = 1:5)", "defect": "one added Cl", "series": "Added Cl atoms in amorphous Ga–Zn oxide (Ga:Zn = 1:5), from site to site", "method": "Plane-wave PAW DFT in our DFT code, at the one k-point (¼, ¼, ¼) and at the film's own fixed lattice. r²SCAN found the structures, with the middle of a smooth cutoff at 330 eV in the searches and then at 540 eV. HSE06, DD-PBE0 and HISS are single points at those structures, at 510 eV. DD-PBE0 has 1/ε∞ = 0.288 of exact exchange, by the film's calculated ε∞, and HISS is a double range-separated hybrid. An even number of electrons was relaxed without spin, and then tested for a lower magnetic state in r²SCAN, but not in the hybrids. \"HSE06, relaxed\" is no single point, but has each structure converged again in HSE06. At each charge DFT relaxed starting structures about the site. Where a first round of those gave a form of the wanted sort, with an even number of electrons, a learned potential proposed more. The lowest form of that sort was taken, which needn't be the lowest in the cell. Where hops were searched, it then settled, step by step, into any lower minimum that it reaches with its charge kept, either over less than 0.2 eV or, if that minimum is no hop away, by a way no higher than its lowest hop. The film wasn't annealed about it. Only the ion Cl⁻ was searched, between the film's atoms or in the place of an O that it pushes out. The first starts lay within about 3.5 Å of the chosen O, and were followed wherever they relaxed to. A formation energy has the Fermi level at the same method's conduction edge, counts Cl from ½Cl₂ at rest, and has Kumagai and Oba's correction for a charge's images. The edges are from a 2×2×2 mesh through Γ. Electrons that spread over more than a quarter of the atoms are the band's, and give no value. Atoms' charges and spins, lengths and harmonic wavenumbers are r²SCAN's, the last with all but the defect's own atoms held. A free energy adds the ideal gases, those atoms' modes and an O₂'s spin states, less the chosen O's three modes for each O of the film that those atoms include or replace, and no other change in the film's vibrations or edges. To see whether the glass itself had relaxed, each of r²SCAN's forms was undone and relaxed, which can miss a gain. A form one hop away wasn't, and may include one. It's the end of a hop that was recorded, and others may end lower. In, Ga and Zn count as bonded to O, F or N within 2.65, 2.35 and 2.5 Å, and to Cl within 0.35 more. Two anions are bonded within 2.1 Å, or 2.3 with Cl. A metal's count of O leaves out an added O₂. Its bond to O is broken or made if it passes that length by 0.15 Å on both sides. Coordinates are in Å from the middle of the defect's anions, or from the O that has most of a lone hole, as are a form's distances to the chosen site and to other forms. The film's change leaves out any atom that is added or taken out, with its bonds.", "film's_making": "The film is modelled by 7 cubic, periodic and stoichiometric cells of 150 atoms, with no surface and no hydrogen of their own. A learned potential cooled each from a melt, at 30 K/ps from 1,900 to 700 K, at no pressure. Most compositions were cooled more slowly, but those like this one then tend to crystallise. 1 more of this film's cells was dropped for beginning to crystallise. r²SCAN relaxed the cells to zero pressure, though a cube keeps a shear stress of about 1 GPa, and aged them: it put a vacancy (neutral, and +2) or a proton at each O, or a hydride beside each metal atom, relaxed, undid that and relaxed again, and kept any form that was over 0.04 eV lower with no O–O or metal–metal bond. A wider search can still find lower ones. A sputtered or ALD film isn't made so, and its structure may differ.", "known_errors": "At 30 sites of ten such defects in three compositions, r²SCAN's search was repeated with up to twice the starts and other random shakes. Of their 55 forms, 51 kept their energy within 0.05 eV. The other four differed by 0.3 to 0.5 eV (20 to 35% of r²SCAN's mean gap), two each way, so a search can miss a lower form. In cells four times as large, relaxed again in r²SCAN at the lower cutoff and with no new search, 55 formation energies moved by 0.13 eV, and 39 levels by 0.12 (root mean squares; both about 9% of that gap). Those of charged added O, of two holes and of two trapped electrons moved by up to 0.5. At the same structures, 16 r²SCAN levels differed in VASP by 0.04 eV, and 47 formation energies by 0.08 (root mean squares; 3 and 6% of that gap).", "lab_check": "No energy or level of this defect in an amorphous film was compared with a measurement, so those and their trends with composition are unchecked. In crystals, the enthalpies of making ZnCl₂, GaCl₃ and InCl₃ from their metals' oxides and Cl₂, with O₂ given off, were compared with measured ones, at 298 K and with r²SCAN's harmonic modes. HSE06's were 0.06 eV off for each Cl (a root mean square; 25% of these small enthalpies), within our bar of 0.2 eV, r²SCAN's 28%, DD-PBE0's 24% and HISS's 9%. HSE06's changes between metals were off by 12% of the measured changes, within our bar of 50%. None has dispersion, which would lower these open crystals, so errors may cancel there. HSE06's gap of amorphous InGaZnO₄ is 21% under measured ones, and DD-PBE0's and HISS's are 8 to 9% over.", "cell": {"atoms": "Ga12 Zn60 O78", "side_Å": 12.43, "film's_density_g/cm³": 5.27}, "site": "cell 2, site 108, an O that was chosen at random, apart from its cell's others", "cell's_gap_eV": {"r²SCAN": 1.29, "HSE06": 2.49, "DD-PBE0": 3.56, "HISS": 3.38, "HSE06, relaxed": 2.52}, "calculated_static_permittivity_in_the_correction": 11.1, "charges": [{"charge": "−1", "starting_structures": "45", "it_is": "a chloride ion", "its_anions": [{"atom": "Cl", "its_metals_(and_how_many_O_each_has)": "Zn at 2.38 Å (3 O), Zn at 2.41 Å (3 O), Zn at 2.67 Å (3 O)", "Bader_charge_e": -0.66}], "from_the_chosen_site_Å": 4.88, "film's_change": {"furthest_move": "Zn by 1.82 Å", "move_over_0.5_Å": "2 Zn and 3 O", "bonds_broken": "4 Zn–O", "bonds_made": "4 Zn–O"}, "atoms_within_3.5_Å_xyz": "Cl 0.00 0.00 0.00; Zn 1.36 0.00 -1.95; Zn -1.65 -0.26 -1.73; Zn -0.28 2.63 -0.35; O -0.29 0.37 -2.96; O -0.43 0.92 2.83; Zn 2.66 1.59 0.01; O 1.24 -1.95 2.15; Zn -0.26 -1.13 2.97; O -2.30 -2.01 -1.10; O 1.31 2.90 0.61; Zn 1.21 1.89 2.35; Ga -2.01 1.58 2.08; O 2.73 0.73 1.89; O -3.13 0.34 1.42; O -1.90 2.82 0.63", "its_own_atoms'_wavenumbers_cm⁻¹": [253, 176, 126], "formation_energy_eV": {"r²SCAN": -1.87, "HSE06": -1.87, "DD-PBE0": -2.4, "HISS": -2.46, "HSE06, relaxed": -1.88}, "of_which_the_images'_correction_in_r²SCAN_eV": 0.13, "to_add_for_a_free_energy_eV": {"against": "1 bar of Cl₂", "100 °C": 0.33}}], "notes": ["At charge −1, this is the form into which it settled while its hops were searched, 0.20 eV under the first search's lowest in r²SCAN.", "At charge −1, the film doesn't go back once the defect is undone, but in r²SCAN stays 0.24 eV over where it began."], "note_on_the_runs": "A run of rough relaxations has up to four, with the time of all and the steps of the longest.", "run_times": ["rough r²SCAN relaxations of a search, in our DFT code, 16 runs (150 to 151 atoms): 48 to 1,093 s each on 4 vCPUs (AMD EPYC, AMD EPYC 9755, Intel Xeon).", "relaxations with a learned potential, and not DFT (151 atoms): 4 s on one shared H100.", "r²SCAN relaxation and single point, in our DFT code, 4 runs (150 to 151 atoms): 169 to 328 s each on 8 vCPUs (AMD EPYC, AMD EPYC 9755, Intel Xeon).", "single points in HSE06, DD-PBE0, HISS, with the search for lower states, in our DFT code, 3 runs (150 to 151 atoms): 35 to 41 s each on one H100.", "HSE06 relaxation and single point, in our DFT code, 3 runs (150 to 151 atoms): 18 to 21 s each on one H100.", "r²SCAN force constants by finite differences, in our DFT code, 3 runs (150 to 151 atoms): 226 to 404 s each on 8 vCPUs (AMD EPYC, Intel Xeon, Intel Xeon 6975P-C).", "the molecule Cl₂ in each method, with its modes, in our DFT code (2 atoms): 319 s on 8 vCPUs (Intel Xeon).", "single points in r²SCAN, HSE06, DD-PBE0, HISS, with the search for lower states, in our DFT code (150 atoms): 101 s on one H100.", "single points in HSE06, with the search for lower states, in our DFT code (150 atoms): 35 s on one H100."]}